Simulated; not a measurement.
{"formula": "NiPt2Se4", "space_group": "Fd-3m", "property": "electric field gradients and quadrupole couplings", "method": {"name": "r²SCAN", "program": "dft", "known_error": "In our tests on 74 crystals, 83 quadrupole couplings of various elements lay typically 10% from the measured ones, and within 25% four times in five, though small ones can be far off."}, "notes": ["The gradients are for atoms at rest. Vzz is the tensor's principal value of largest size.", "Spin–orbit coupling is left out, which can move the gradients at and beside Pt. In our tests it moved some heavy elements' by next to nothing, and Bi's in Bi₂Se₃ by over half."], "structure": {"origin_choice": 2, "cell": {"a": 10.324}, "sites": [["Ni", "8a", 0.125, 0.125, 0.125], ["Pt", "16d", 0.5, 0.5, 0.5], ["Se", "32e", 0.2553, 0.2553, 0.2553]], "relaxed_in": "r²SCAN", "starting_structure": "a calculated one from the Alexandria database"}, "values": {"sites": {"Ni": {"Vzz_1e21_V_per_m2": 0.0}, "Pt": {"Vzz_1e21_V_per_m2": null}, "Se": {"Vzz_1e21_V_per_m2": -2.31, "asymmetry": 0.0, "Vzz_axis": "along ⟨111⟩ (towards a neighbouring Ni)"}}}, "ground_state": {"method": "r²SCAN", "program": "dft", "energy_above_hull_meV_per_atom": 36, "magnetic_order": "none"}, "notes_on_the_results": {"notes": ["In 10²¹ V/m², Vzz comes out as −8.45 (asymmetry 0.00) at Pt. That isn't given as a value, since it's what is left of large parts that cancel, on which our codes have disagreed.", "Among the atoms of Se, Vzz lies along 4 different directions.", "By Löwdin's projections, Se's p orbital along the axis of Vzz holds 1.49 electrons, and the two across it 1.45 each on average. These counts move charge from anions to cations, so they compare only between sites with like neighbours, and to about 0.03 electron. In our tests an imbalance of under 0.2 electron followed the gradient poorly."]}, "run_times": {"this_property": ["r²SCAN single point with electric field gradients, 2 runs (14 atoms): 17 s (9×9×9 k-mesh) and 18 s (7×7×7 k-mesh) on 4 vCPUs.", "r²SCAN single point (14 atoms, 7×7×7 k-mesh): 14 s on 4 vCPUs (AMD EPYC).", "Together these used 3.3 vCPU-minutes."]}}